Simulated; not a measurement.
{"film": "borosilicate glass with four B to 15 Si", "guest": "Nb", "charge": "+1", "method": "Plane-wave PAW DFT in our DFT code, at Γ, in fixed periodic cells with one added atom of the guest. Many starts were proposed by a learned potential, and r²SCAN found every structure here, with a cutoff of 330 eV, coarse grids and a held total spin. Energies are single points at those structures, with a free spin and the program's search for lower electronic states, in r²SCAN, r²SCAN+rVV10 and PBEsol at 570 eV, and in HSE06 and DD-PBE0 at 510 eV. (The cutoffs are smooth, and the program's warnings quote their upper ends, 10% higher.) Another method may prefer another site, spin or path than r²SCAN's. DD-PBE0 is PBE0 with 1/ε∞ of exact exchange, here 0.47. A full shell with a wide gap was tested for a magnetic state only in r²SCAN. There is no spin–orbit coupling, and no thermal or zero-point term. A cell's highest filled and lowest empty Kohn–Sham levels are given where they lie at the guest, shifted for its images, which can put them outside the gap.", "cells": "The film is modelled by 5 periodic cells, with no surface, which were chosen from 12 for a low energy and a wide gap. Each was built from chosen groups, with no dangling bond, by Wooten, Winer and Weaire's bond switching on our own rough springs, at a chosen 2.12 g/cm³, so its chemistry is assumed, and a deposited film has more defects. The learned potential PET-MAD-S 1.6 then relaxed each, with or without a brief anneal, and kept whichever of 40 or more local disturbances lowered it, and r²SCAN+rVV10 relaxed it to zero stress. This record uses 2 of them.", "check_against_measurements": "This film and charge haven't been checked. In the method's main check, which it missed, singly charged ions' barriers in SiO₂ and As₂Se₃ were about a quarter too low. Six looser comparisons were from 56% too low to 31% too high, and four disputed or doubtful measurements were missed by factors of 2 to 9.", "known_errors": "Cells' barriers scatter by a median 21% of their mean. A missed chain leaves a barrier too high, and a missed site too low. Searched twice as hard from another seed, 11 barriers under 2.8 eV moved by a mean of 7% (37% at worst). Higher ones are usually too high: 11 moved by a mean of 12% (39% at worst), mostly downwards. The RPA, at r²SCAN's structures, differed from 113 full shells' barriers by a mean of 4%, and VASP's r²SCAN from 14 barriers by 1%. In cells four times as large, 9 barriers at charge +1 moved by a mean of 1.4%, and 3 other saddles weren't found again. Real films have rarer and deeper traps, and other defects, than a few small cells do.", "film_alone": {"atoms_in_a_cell": {"Si": 30, "B": 8, "O": 72}, "density_g_per_cm3": 2.11, "r²SCAN_permittivity_at_Γ_as_a_median_of_three_cells": {"static": 3.62, "optical": 2.11}, "gap_at_Γ_eV": {"r²SCAN": 6.36, "r²SCAN+rVV10": 6.22, "PBEsol": 5.68, "HSE06": 7.48, "DD-PBE0": 10.54}}, "definitions": "A cell's barrier is the highest top on the lowest chain of hops found that takes the guest from its lowest site to a site at least 10 Å away, and counts from the lowest site. The search, in r²SCAN, pulled the guest from the low sites in many directions, ran elastic bands between some of them, converged the saddles that mattered, and relaxed to both sides of each. The other methods were run only at the first site and r²SCAN's one or two highest tops, so they can miss their own highest. It's that atom's own barrier, with no field and no other defect. The charge is the whole cell's, and the barrier has no correction for its images. The film's strain energy is that of its atoms as they stand, with the guest taken away, over the untouched film. Its lasting change compares the last site with the first, each emptied and relaxed. Two of the film's atoms count as bonded up to 0.33 Å over their covalent radii's sum, unless both are Si, Ge, B or P and they share two or more N, O or C neighbours. A bond is listed as broken or made only if their distance also changes by over 0.5 Å, and a metal's contacts with metals, Si or Ge aren't listed.", "this_charge's_mean_energy_over_the_stablest_at_mid-gap_eV": {"r²SCAN": 0.0, "HSE06": 0.0}, "mean_barrier_eV": {"r²SCAN": 1.74, "r²SCAN+rVV10": 1.73, "PBEsol": 2.0, "HSE06": 1.82, "DD-PBE0": 1.76}, "methods_spread_percent_of_r²SCAN's": 16, "methods_agree_on_the_cells'_order": true, "rates": {"about": "log₁₀ of the rate a second of such a move, from each method's mean barrier, with an assumed prefactor of 10¹³ a second, no field, and the film and the charge unchanged. An error of 0.2 eV is 1.5 powers of ten at 400 °C.", "100 °C": {"r²SCAN": -10.5, "r²SCAN+rVV10": -10.4, "PBEsol": -14.0, "HSE06": -11.6, "DD-PBE0": -10.8, "r²SCAN's_slowest_and_fastest_cells": [-12.7, -8.5]}, "400 °C": {"r²SCAN": 0.0, "r²SCAN+rVV10": 0.0, "PBEsol": -2.0, "HSE06": -0.6, "DD-PBE0": -0.2, "r²SCAN's_slowest_and_fastest_cells": [-1.2, 1.1]}}, "by_cell": {"cell 1": {"search": "9 paths that a learned potential proposed, 131 pulls (4 of them drawing together atoms of the film that had lost a bond) and 10 bands met 129 sites and 27 converged saddles, in 9,538 force calls, of which the last 4,041 gained little or nothing.", "barrier_eV": {"r²SCAN": 1.59, "r²SCAN+rVV10": 1.56, "PBEsol": 1.99, "HSE06": 1.77, "DD-PBE0": 1.65}, "r²SCAN": {"lowest_site": {"film's_bonds_changed": {"broken": {"Si–O": 1}}, "neighbours_Å": "O 1.93, O 2.26, O 2.32, O 2.33, O 2.35, Si 2.51, O 2.59", "guest's_Bader_charge_e": 1.67, "cell's_moment_μB": 2.0, "guest's_Hirshfeld_moment_μB": 1.54, "highest_filled_level": {"over_the_film's_valence_edge_eV": 2.41, "share_on_the_guest": 0.69}, "lowest_empty_level": {"over_the_film's_valence_edge_eV": 4.43, "share_on_the_guest": 0.59}, "film's_strain_energy_eV": 7.01, "atoms_within_3.6_Å_of_the_guest_xyz": "O 0.94 0.63 -1.56; O 1.08 -1.99 -0.11; O -0.58 1.24 1.88; O -1.01 2.09 -0.23; O -0.93 -1.94 0.96; Si -1.86 -0.56 -1.59; O 1.90 1.07 1.39; B -1.43 2.03 1.07; B 0.08 -2.77 0.48; Si 2.46 0.23 -1.86; Si 0.89 1.53 2.59; O -3.03 -1.24 -0.58; O -2.33 0.92 -2.20; B 2.19 -2.35 -0.93; Si -2.62 -1.98 0.79; Si -1.87 2.37 -1.67; O 2.69 -1.39 -1.71"}, "highest_top": {"distance_from_the_lowest_site_Å": 10.5, "film's_bonds_changed_since_then": {"broken": {"B–O": 1}, "made": {"Si–O": 1}}, "neighbours_Å": "O 1.93, B 2.08, O 2.16, O 2.17, O 2.55, O 2.81", "guest's_Bader_charge_e": 1.59, "cell's_moment_μB": 2.0, "guest's_Hirshfeld_moment_μB": 1.55, "highest_filled_level": {"over_the_film's_valence_edge_eV": 2.25, "share_on_the_guest": 0.72}, "lowest_empty_level": {"over_the_film's_valence_edge_eV": 3.78, "share_on_the_guest": 0.48}, "film's_strain_energy_eV": 6.92, "atoms_within_3.6_Å_of_the_guest_xyz": "O 0.67 -1.19 -1.36; B -2.01 -0.37 -0.35; O -1.78 -0.65 1.04; O 0.76 0.19 2.03; O 0.39 1.21 -2.21; O -1.03 1.65 2.03; B 0.28 1.47 2.40; Si 0.82 -0.33 -2.71; Si -2.17 0.47 2.21; Si 2.15 -0.70 2.32; O 1.88 -2.13 1.63; O -3.18 -0.36 -0.99"}, "hops": [{"top_eV": 1.21, "top_is": "the highest point of a pull or a band, as no saddle converged", "neighbours_at_the_top_Å": "O 2.24, O 2.27, O 2.33, O 2.52, O 2.89", "next_site_eV": 1.2, "neighbours_there_Å": "O 2.16, B 2.31, O 2.31, O 2.31, O 2.44", "guest_moves_Å": 2.8, "film's_largest_move_Å": 1.3, "lesser_sites_passed": 2}, {"top_eV": 1.15, "neighbours_at_the_top_Å": "O 2.17, O 2.23", "next_site_eV": 0.48, "neighbours_there_Å": "O 2.33, O 2.33, O 2.34, O 2.40, B 2.47", "guest_moves_Å": 6.4, "film's_largest_move_Å": 0.5, "lesser_sites_passed": 5}, {"top_eV": 1.04, "neighbours_at_the_top_Å": "O 2.21, O 2.22", "next_site_eV": 0.36, "neighbours_there_Å": "O 2.27, O 2.34, O 2.39, O 2.41", "guest_moves_Å": 2.6, "film's_largest_move_Å": 0.3, "lesser_sites_passed": 1}, {"top_eV": 0.92, "neighbours_at_the_top_Å": "O 2.28, O 2.31, O 2.39", "next_site_eV": 0.83, "neighbours_there_Å": "O 2.11, O 2.34, B 2.35, O 2.41, O 2.54, O 2.73", "guest_moves_Å": 2.9, "film's_largest_move_Å": 0.9, "lesser_sites_passed": 3}, {"top_eV": 1.47, "neighbours_at_the_top_Å": "O 1.99, O 2.22, O 2.46", "next_site_eV": 0.29, "neighbours_there_Å": "O 1.84, O 2.21, O 2.24, B 2.27", "guest_moves_Å": 2.0, "film's_largest_move_Å": 1.3, "lesser_sites_passed": 3}, {"top_eV": 1.59, "top_is": "the highest point of a pull or a band, as no saddle converged", "neighbours_at_the_top_Å": "O 1.93, B 2.08, O 2.16, O 2.17, O 2.55, O 2.81", "next_site_eV": 1.38, "neighbours_there_Å": "O 1.99, B 2.11, O 2.17, O 2.22, O 2.63", "guest_moves_Å": 2.5, "film's_largest_move_Å": 1.6, "lesser_sites_passed": 2}], "film's_bonds_changed_at_the_end": {"broken": {"B–O": 1}, "made": {"Si–O": 1}}, "lasting_change_in_the_film_eV": 0.0}}, "cell 2": {"search": "6 paths that a learned potential proposed, 119 pulls (3 of them drawing together atoms of the film that had lost a bond) and 15 bands met 110 sites and 17 converged saddles, in 9,167 force calls, of which the last 4,239 gained little or nothing.", "barrier_eV": {"r²SCAN": 1.9, "r²SCAN+rVV10": 1.91, "PBEsol": 2.02, "HSE06": 1.87, "DD-PBE0": 1.87}, "r²SCAN": {"lowest_site": {"film's_bonds_changed": {"broken": {"Si–O": 1}}, "neighbours_Å": "O 1.91, O 2.33, O 2.33, O 2.37, Si 2.47, O 2.58, O 2.88", "guest's_Bader_charge_e": 1.67, "cell's_moment_μB": 2.0, "guest's_Hirshfeld_moment_μB": 1.66, "highest_filled_level": {"over_the_film's_valence_edge_eV": 2.51, "share_on_the_guest": 0.67}, "lowest_empty_level": {"over_the_film's_valence_edge_eV": 4.25, "share_on_the_guest": 0.68}, "film's_strain_energy_eV": 6.45, "atoms_within_3.6_Å_of_the_guest_xyz": "O -1.28 -0.50 -1.33; O 0.65 0.31 2.22; O 0.04 -2.31 0.33; O 2.29 0.44 0.44; Si -1.64 1.54 1.01; O -0.63 2.50 0.02; O 1.52 -1.73 -1.73; Si 2.28 0.13 2.07; Si 1.23 -2.93 -0.68; B -0.08 1.19 3.06; O -1.17 1.84 2.58; Si -2.56 -0.11 -2.21; B 3.24 0.84 -0.51; Si -0.32 -3.04 1.79"}, "highest_top": {"distance_from_the_lowest_site_Å": 2.8, "film's_bonds_changed_since_then": {"made": {"Si–O": 1}}, "neighbours_Å": "O 2.12, O 2.18, B 2.27, O 2.34, O 2.83", "guest's_Bader_charge_e": 1.27, "cell's_moment_μB": 2.0, "guest's_Hirshfeld_moment_μB": 1.8, "highest_filled_level": {"over_the_film's_valence_edge_eV": 2.16, "share_on_the_guest": 0.47}, "lowest_empty_level": {"over_the_film's_valence_edge_eV": 3.36, "share_on_the_guest": 0.78}, "film's_strain_energy_eV": 2.21, "atoms_within_3.6_Å_of_the_guest_xyz": "O 0.71 -1.67 1.10; O 0.42 2.13 0.19; B 1.51 1.41 0.94; O 0.09 0.99 -2.12; O 1.80 -1.78 -1.27; Si 0.21 2.50 -1.37; O 2.60 1.19 0.07; Si 1.69 -2.62 0.13; O -1.03 -1.09 2.92; Si 0.11 -2.16 2.60; O 1.79 1.86 2.23"}, "hops": [{"top_eV": 1.87, "neighbours_at_the_top_Å": "O 2.24, O 2.24, O 2.28, O 2.34, O 2.41, B 2.42, Si 2.48", "next_site_eV": 1.4, "neighbours_there_Å": "B 2.17, O 2.21, O 2.26, O 2.28, O 2.29, O 2.32", "guest_moves_Å": 2.0, "film's_largest_move_Å": 1.2, "lesser_sites_passed": 2}, {"top_eV": 1.9, "neighbours_at_the_top_Å": "O 2.12, O 2.18, B 2.27, O 2.34, O 2.83", "next_site_eV": 0.73, "neighbours_there_Å": "O 2.19, B 2.27, O 2.30, O 2.30, O 2.33, O 2.62", "guest_moves_Å": 2.5, "film's_largest_move_Å": 0.9, "lesser_sites_passed": 1}, {"top_eV": 0.92, "top_is": "the highest point of a pull or a band, as no saddle converged", "neighbours_at_the_top_Å": "O 2.33, O 2.33, O 2.44", "next_site_eV": 0.32, "neighbours_there_Å": "O 2.13, O 2.24, O 2.30", "guest_moves_Å": 2.6, "film's_largest_move_Å": 0.9, "lesser_sites_passed": 3}, {"top_eV": 0.57, "neighbours_at_the_top_Å": "O 2.14, O 2.22", "next_site_eV": 0.2, "neighbours_there_Å": "O 2.32, O 2.35, O 2.54, O 2.60", "guest_moves_Å": 1.6, "film's_largest_move_Å": 0.5}, {"top_eV": 1.05, "neighbours_at_the_top_Å": "O 2.32, O 2.33, O 2.81", "next_site_eV": 0.37, "neighbours_there_Å": "O 2.35, O 2.47, O 2.53", "guest_moves_Å": 3.6, "film's_largest_move_Å": 0.3, "lesser_sites_passed": 2}, {"top_eV": 0.64, "neighbours_at_the_top_Å": "O 2.34, O 2.37, O 2.85, O 2.89", "next_site_eV": 0.23, "neighbours_there_Å": "O 2.37, O 2.39, O 2.45, O 2.48", "guest_moves_Å": 1.9, "film's_largest_move_Å": 0.5, "lesser_sites_passed": 1}], "film's_bonds_changed_at_the_end": {"made": {"Si–O": 1}}, "lasting_change_in_the_film_eV": 0.0}}}, "doubts": ["Some of these results are doubtful; see the notes after them."], "notes_on_the_results": {"doubts": ["The highest top in cell 1 is the highest point of a pull or a band, as no saddle converged, so it's rough.", "In cell 1 the single points put the barrier far from the search's own, so an electronic state probably differs."]}, "run_times": ["further relaxations at one charge, in r²SCAN at the searches' cutoff, in our DFT code, 2 runs (111 atoms): 338 to 363 s each on one H100.", "a stretch of the search for hops, in r²SCAN at the searches' cutoff, in our DFT code, 4 runs (111 atoms): 1,113 to 1,370 s each on one H100.", "searches for saddles and their ends with a learned potential, and not DFT, 4 runs (111 atoms): 530 to 608 s each on one shared H100.", "saddles from proposed paths, in r²SCAN at the searches' cutoff, in our DFT code, 2 runs (111 atoms): 558 to 761 s each on one H100.", "bands that could complete a lower chain, in r²SCAN at the searches' cutoff, in our DFT code, 2 runs (111 atoms): 160 to 391 s each on one H100.", "single points in r²SCAN, with the search for lower states, in our DFT code, 6 runs (110 to 111 atoms): 272 to 1,031 s each on 8 vCPUs (AMD EPYC 9755).", "single points in r²SCAN, then r²SCAN+rVV10, then PBEsol, with the search for lower states, in our DFT code, 6 runs (111 atoms): 243 to 537 s each on 8 vCPUs (AMD EPYC 9755).", "single points in HSE06, then DD-PBE0, with the search for lower states, in our DFT code, 6 runs (111 atoms): 35 to 56 s each on one H100.", "relaxations of the film with the guest taken out, in r²SCAN at the searches' cutoff, in our DFT code, 2 runs (110 atoms): 511 to 541 s each on 4 vCPUs (AMD EPYC 9755)."]}